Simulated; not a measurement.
{"formula": "Tl2Cu(SO4)2·6H2O", "space_group": "P2_1/c", "property": "magnetic ground state among collinear orders", "method": {"name": "r²SCAN+U (U = 3 eV on Cu)", "program": "dft", "known_error": "It can choose the wrong order, or give one to a crystal that really has none, and on three antiferromagnets of divalent Cu in our tests, r²SCAN with a U made the strongest coupling 1.3 to 1.9 times the measured one. Its competing phases and elements may have used any of our builds. Put on one zero, their energies agreed within 0.13 meV per atom in nine of ten, but about one magnetic run in fifty ended in another state."}, "notes": ["The moments are spins alone, and a site's is that within a sphere whose radius is about 0.4 of its atom's shortest bond.", "The values with spin–orbit coupling rest on a further run, with no atom moved and the spins started along c. All the others leave it out.", "This is the lowest state found from seven collinear starts.", "In our tests on ten oxides and oxychlorides of divalent Cu, the gap in r²SCAN with a U missed measured ones by 0.4 eV on average, and was from 1.0 too narrow to 0.4 too wide.", "Where Cu is beyond divalent, the gap and the moments can be false: r²SCAN with a U gave both to LaCuO₃, whose films are paramagnetic metals (Wang et al., arXiv:2504.07369, 2025)."], "caution": "Some of these results are doubtful; see the notes after them.", "values": {"magnetic_order": "ferromagnetic", "kind_of_order_is_decided_in_this_method": false, "net_moment_μB_per_formula_unit": 1.0, "magnetisation_T": 0.035, "site_moments_μB": {"Cu": 0.78}, "with_spin_orbit": {"sizes_of_spin_moments_μB": {"Cu": 0.78}, "net_spin_moment_μB_per_formula_unit": 1.0}, "without_it_on_the_same_k_points": {"sizes_of_spin_moments_μB": {"Cu": 0.78}, "net_spin_moment_μB_per_formula_unit": 1.0}}, "structure": {"cell": {"a": 6.201, "b": 12.273, "c": 9.2, "beta": 105.25}, "sites": [["Tl", "4e", 0.3471, 0.1476, 0.6237], ["Cu", "2a", 0, 0, 0], ["H", "4e", 0.0012, 0.6929, 0.6687], ["H", "4e", 0.0746, 0.602, 0.7902], ["H", "4e", 0.0853, 0.1226, 0.2345], ["H", "4e", 0.3108, 0.6412, 0.5326], ["H", "4e", 0.3159, 0.0905, 0.1996], ["H", "4e", 0.3277, 0.5596, 0.404], ["S", "4e", 0.2705, 0.6356, 0.1077], ["O", "4e", 0.0317, 0.1181, 0.8069], ["O", "4e", 0.0513, 0.6674, 0.1322], ["O", "4e", 0.1586, 0.1101, 0.1534], ["O", "4e", 0.2378, 0.569, 0.9699], ["O", "4e", 0.2884, 0.5643, 0.501], ["O", "4e", 0.3977, 0.5691, 0.2382], ["O", "4e", 0.4021, 0.7346, 0.0967]], "relaxed_in": "r²SCAN+U (U = 3 eV on Cu)", "starting_structure": "a measured one from the Crystallography Open Database"}, "ground_state": {"method": "r²SCAN+U", "program": "dft", "energy_above_hull_meV_per_atom": 0}, "notes_on_the_results": {"notes": ["The lowest orders that were compared lie within 1 meV per magnetic atom of each other, so in this method the crystal would order only below about 10 K, if at all, unless other pairs of spins couple more strongly.", "The magnetic order is undecided, since the lowest states are too close to rank with confidence. One of them has opposed spins and no net moment, and the values are for another.", "The electrons with a U may settle in several states, and this is the lowest that a search found in this cell."]}}